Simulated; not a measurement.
{"formula": "Rb2HgBr", "space_group": "Cmcm", "property": "orbital make-up of the electronic states", "method": {"name": "r²SCAN+rVV10, with Löwdin's projections of the states", "program": "our DFT code", "known_error": "In our tests on 61 crystals, our DFT code and VASP agreed within 0.05 eV on a centre and 1 point on a share nine times in ten, but another choice of orbitals often changes a share by 10 to 60% of itself, and typically moves a centre by 0.1 eV, or by 0.3 for an early metal's d and 0.7 for a metal's p."}, "notes": ["Our DFT code projects the states on free atoms' orbitals, made orthogonal by Löwdin's method, and our own script averages over energy, so counts and shares are approximate.", "A shell's centre is the mean energy of the middle 80% of its filled states, over all its element's atoms, and its marks are the means around their 10% and 90% points. Its count includes its share of the bonds, so a formally empty shell has one too.", "Energies are from the Fermi level, and states are counted down to −17 eV. A shell may have gaps between its marks, so its centre is a mean and needn't be a level. Weight in a distant band can pull a mark far out, and the centre too.", "Densities of states are of both spins, and are converged to about 5%, except beside narrow peaks and in dips. Those at the Fermi level are averaged over about 0.1 eV, so beside a steep edge they take in its tail.", "The empty d shell of Rb isn't projected on, though those of Ca, Sr and Ba are. So the other atoms' figures take in part of that weight, and can read up to about a fifth higher than they would beside one of those three.", "These states are calculated without spin–orbit coupling, which would split Br 4p, Hg 5d and Rb 4p."], "caution": "Some of these results are doubtful; see the notes after them.", "structure": {"cell": {"a": 4.925, "b": 27.71, "c": 4.915}, "sites": [["Rb", "4c", 0, 0.0702, 0.25], ["Rb", "4c", 0, 0.3148, 0.25], ["Hg", "4c", 0, 0.4707, 0.25], ["Br", "4c", 0, 0.1923, 0.25]], "relaxed_in": "r²SCAN+rVV10", "starting_structure": "a calculated one from the Alexandria database"}, "values": {"filled_shells": {"Rb 4p": {"electrons_per_atom": 6.0, "centre_eV": -13.14, "lower_mark_eV": -13.3, "upper_mark_eV": -12.9}, "Hg 5d": {"electrons_per_atom": 10.0, "centre_eV": -7.75, "lower_mark_eV": -8.3, "upper_mark_eV": -7.2}, "Br 4p": {"electrons_per_atom": 5.8, "centre_eV": -4.78, "lower_mark_eV": -5.1, "upper_mark_eV": -4.6}}, "states_at_the_fermi_level_per_eV_per_atom": 0.42, "mean_states_per_eV_per_atom_in_ranges_from_the_fermi_level": {"−1.5 to 0 eV": 0.17, "−0.3 to 0 eV": 0.3, "0 to 0.3 eV": 0.43, "0 to 1.5 eV": 0.41}, "shares_at_the_fermi_level_percent": {"Br 4p": 1, "the rest": 99}, "states_at_the_fermi_level_per_eV_per_atom_of_its_element": {"Hg 5d": 0.005, "Br 4p": 0.018}}, "ground_state": {"method": "r²SCAN+rVV10", "program": "our DFT code", "energy_above_hull_meV_per_atom": 41, "magnetic_order": "none"}, "notes_on_the_results": {"notes": ["Within 1.5 eV of the Fermi level the density of states, per eV and atom and averaged over about 0.1 eV, is highest (0.65) at +0.75 eV. It stays above half of that from −0.13 to +1.08 eV. Unaveraged, it is under 0.002, as in a gap or a very light band, from about −2.57 to −1.27 eV.", "The rest of the states lies in shells that aren't named, such as most elements' outer s, or in no orbital, as between the atoms. At the Fermi level it is so large that the named shells are a poor description. Most metals' empty p shells aren't projected on, so their neighbours' counts and shares take in part of that weight."]}, "run_times": {"this_property": ["Our DFT code, r²SCAN+rVV10 single point with density of states (8 atoms, 448 k-points, 14×14×14 k-mesh for the density of states): 1.7 min on 16 vCPUs (Intel Xeon)."]}}